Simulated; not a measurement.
{"formula": "La3Rh2Pt7", "space_group": "R-3m", "property": "orbital make-up of the electronic states", "method": {"name": "r²SCAN, with Löwdin's projections of the states", "program": "our DFT code", "known_error": "In our tests on 61 crystals, our DFT code and VASP agreed within 0.05 eV on a centre and 1 point on a share nine times in ten, but another choice of orbitals often changes a share by 10 to 60% of itself, and typically moves a centre by 0.1 eV, or by 0.3 for an early metal's d and 0.7 for a metal's p."}, "notes": ["Our DFT code projects the states on free atoms' orbitals, made orthogonal by Löwdin's method, and our own script averages over energy, so counts and shares are approximate.", "A shell's centre is the mean energy of the middle 80% of its filled states, over all its element's atoms, and its marks are the means around their 10% and 90% points. Its count includes its share of the bonds, so a formally empty shell has one too.", "Energies are from the Fermi level, and states are counted down to −12 eV, or −17 for La 5d. A shell may have gaps between its marks, so its centre is a mean and needn't be a level. Weight in a distant band can pull a mark far out, and the centre too.", "Densities of states are of both spins, and are converged to about 5%, except beside narrow peaks and in dips. Those at the Fermi level are averaged over about 0.1 eV, so beside a steep edge they take in its tail.", "The rest of the states lies in shells that aren't named, such as most elements' outer s, or in no orbital, as between the atoms. Most metals' empty p shells aren't projected on, so their neighbours' counts and shares take in part of that weight.", "The d shell of La is wide enough to take in part of the neighbours' states, so its weight in the filled states and at the Fermi level can be too high.", "The f shell of La is empty in the free atom, so its count is mixed in from other states, and its weight in the filled states and at the Fermi level depends much on the projection.", "These states are calculated without spin–orbit coupling, which would split Pt 5d."], "values": {"filled_shells": {"La 5d": {"electrons_per_atom": 2.1, "centre_eV": -3.28, "lower_mark_eV": -5.9, "upper_mark_eV": -0.7}, "La 4f": {"electrons_per_atom": 0.2, "centre_eV": -2.39, "lower_mark_eV": -4.9, "upper_mark_eV": -0.5}, "Rh 4d": {"electrons_per_atom": 8.3, "centre_eV": -2.21, "lower_mark_eV": -4.9, "upper_mark_eV": -0.6}, "Pt 5d": {"electrons_per_atom": 8.9, "centre_eV": -3.63, "lower_mark_eV": -5.6, "upper_mark_eV": -1.4}}, "states_at_the_fermi_level_per_eV_per_atom": 0.66, "mean_states_per_eV_per_atom_in_ranges_from_the_fermi_level": {"−1.5 to 0 eV": 0.88, "−0.3 to 0 eV": 0.57, "0 to 0.3 eV": 0.9, "0 to 1.5 eV": 0.63}, "shares_at_the_fermi_level_percent": {"Pt 5d": 38, "Rh 4d": 26, "La 5d": 17, "La 4f": 2, "the rest": 18}, "states_at_the_fermi_level_per_eV_per_atom_of_its_element": {"La 5d": 0.45, "La 4f": 0.052, "Rh 4d": 1.01, "Pt 5d": 0.43}}, "structure": {"cell": {"a": 5.44, "c": 26.747}, "sites": [["La", "3a", 0, 0, 0], ["La", "6c", 0, 0, 0.1387], ["Rh", "6c", 0, 0, 0.3323], ["Pt", "3b", 0, 0, 0.5], ["Pt", "18h", 0.1653, 0.8347, 0.2516]], "relaxed_in": "r²SCAN", "starting_structure": "a calculated one from the Alexandria database"}, "ground_state": {"method": "r²SCAN", "program": "our DFT code", "energy_above_hull_meV_per_atom": 15, "magnetic_order": "none"}, "notes_on_the_results": {"notes": ["Within 1.5 eV of the Fermi level the density of states, per eV and atom and averaged over about 0.1 eV, is highest (1.18) at −0.85 eV. Within 1.5 eV of the Fermi level it is lowest (0.27) at +0.65 eV."]}, "run_times": {"this_property": ["Our DFT code, r²SCAN single point with density of states (12 atoms, 8×8×8 k-mesh, 14×14×14 k-mesh for the density of states): 56 s on 16 vCPUs (AMD EPYC)."]}}